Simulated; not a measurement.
{"formula": "URhGeO", "space_group": "P4/nmm", "property": "relaxed structure and formation energy", "method": {"name": "r²SCAN", "program": "dft", "known_error": "On compounds of Pa to Cm in our tests, with or without rVV10, it missed over 50 measured formation enthalpies by 0.07 to 0.08 eV per atom and 147 volumes by 2.2% on average. Its competing phases and elements may have used any of our builds. Put on one zero, their energies agreed within 0.13 meV per atom in nine of ten, but about one magnetic run in fifty ended in another state."}, "notes": ["A learned potential took the relaxation's first steps, and DFT finished it. No distortion of lower symmetry was looked for, except any that an order of spins or orbitals brings, so the crystal may be unstable against one.", "The values with spin–orbit coupling rest on a further run, with no atom moved and the spins started along c. All the others leave it out. With Pa to Cm we haven't tested the coupling's effect on the formation energy against measurement, and it can differ much between functionals and between programs.", "The hull is built from a list of measured and predicted phases of these elements, in the same method. Most of those were relaxed by a learned potential and then loosely by DFT, which in a few left the potential's cell as it was.", "In our tests the cohesive energies of 22 transition metals missed by 0.4 eV per atom on average, and a compound carries its elements' errors in proportion.", "In our tests the cohesive energies of Th to Cm missed by up to 1 eV per atom.", "The states at the Fermi level are averaged over about 0.1 eV.", "Our list of phases has no other structure of this formula, so none was compared.", "A partly filled 5f shell has several states in r²SCAN, and a calculation can end in one that is up to 0.1 eV per atom above the lowest, with another gap and another ranking of the magnetic orders. In our tests, r²SCAN's volumes for metals with moments on uranium ran from 4% too small to 7% too large.", "The moments on uranium are the spins alone, without the orbital moment, which opposes the spin and is usually as large or larger. The real moments on uranium, and their order, may be quite different, and in many such metals they vanish.", "Uranium has no stable isotope, so this crystal is radioactive.", "DFT can miss strong correlation in the 5f bands of uranium, so the real states at the Fermi level may be quite different.", "r²SCAN can give a metal moments that are too large, or that the real one lacks, and can choose the wrong order."], "caution": "Some of these results are doubtful; see the notes after them.", "structure": {"origin_choice": 2, "cell": {"a": 4.038, "c": 8.182}, "sites": [["U", "2c", 0.25, 0.25, 0.3538], ["Rh", "2a", 0.75, 0.25, 0], ["Ge", "2c", 0.25, 0.25, 0.8363], ["O", "2b", 0.75, 0.25, 0.5]], "relaxed_in": "r²SCAN", "before_relaxation": {"source": "a calculated one from the Alexandria database", "space_group": "P4/nmm", "origin_choice": 2, "cell": {"a": 4.04, "c": 7.959}, "sites": [["U", "2c", 0.25, 0.25, 0.3536], ["Rh", "2a", 0.75, 0.25, 0], ["Ge", "2c", 0.25, 0.25, 0.8251], ["O", "2b", 0.75, 0.25, 0.5]]}}, "values": {"formation_energy_eV_per_atom": -1.813, "energy_above_hull_meV_per_atom": 22, "cohesive_energy_eV_per_atom": 6.22, "band_gap_eV": 0.0, "states_at_fermi_level_per_eV_per_atom": 0.59, "unenhanced_sommerfeld_coefficient_mJ_per_K2_per_mol_of_atoms": 1.39, "density_g_per_cm3": 10.69, "volume_Å3_per_atom": 16.68, "magnetic_order": "ferromagnetic", "kind_of_order_is_decided_in_this_method": false, "net_moment_μB_per_formula_unit": 2.55, "formation_energy_with_spin_orbit_eV_per_atom": -1.807, "band_gap_with_spin_orbit_eV": 0.0, "states_at_fermi_level_with_spin_orbit_per_eV_per_atom": 0.61, "dimensions_of_bonding": 3, "is_polar": false, "nearest_neighbours_Å": {"U–O": 2.35, "Rh–Ge": 2.42}, "neighbours": {"U": "4 O at 2.35 Å, 4 Ge at 3.25 Å, 4 Rh at 3.53 Å and 4 U at 3.73 Å", "Rh": "4 Ge at 2.42 Å and 4 Rh at 2.86 Å", "Ge": "4 Rh at 2.42 Å and 4 U at 3.25 Å", "O": "4 U at 2.35 Å [OU₄ tetrahedron, angles 105 to 119°]"}, "shortest_distances_of_other_pairs_Å": {"Ge–Ge": 3.91}, "lowest_mixture_of_other_formulas": [{"formula": "URh2Ge2", "space_group": "I4/mmm", "share_of_atoms": 0.625, "formation_energy_eV_per_atom": -0.72, "structure_is_from": "the Materials Project"}, {"formula": "UO2", "space_group": "Cmce", "share_of_atoms": 0.375, "formation_energy_eV_per_atom": -3.691, "structure_is_from": "our own calculations"}], "energy_above_that_mixture_meV_per_atom": 22}, "notes_on_the_results": {"notes": ["Through its 4 O, U shares edges with 4 U, and corners with 4 U (U–O–U 119°). That count leaves out Rh and Ge.", "The formation energy is relative to α-U, fcc Rh, diamond Ge and O₂ molecules.", "The magnetic order is undecided, since the lowest states are too close to rank with confidence.", "A distortion to a lower symmetry strains the crystal by up to 0.4%, which is averaged out in the structure that is given."]}, "run_times": {"relaxation_and_ground_state": ["The learned potential PET-OMat, first guess at the structure, which DFT may not use (8 atoms): 11 s on 4 vCPUs (AMD EPYC).", "r²SCAN single point, 7 runs (8 atoms, spin-polarised): from 46 s (64 k-points) to 88 s (720 k-points, light settings) on 4 vCPUs (Intel Xeon), summing to 7.6 min.", "r²SCAN single point, 7 runs (spin-polarised): from 19 s (16 atoms, 196 k-points, light settings) to 9.7 min (16 atoms, 192 k-points, light settings) on 16 vCPUs (Intel Xeon), summing to 19 min.", "r²SCAN relaxation, 5 runs (spin-polarised): from 55 s (8 atoms, 294 k-points, 8 steps) to 2.0 h (32 atoms, 80 k-points, 11 steps) on 16 vCPUs (Intel Xeon), summing to 3.0 h.", "r²SCAN single point (8 atoms, 384 k-points, light settings): 17 s on 4 vCPUs (Intel Xeon).", "r²SCAN single point, 6 runs (spin-polarised): from 55 s (32 atoms, 96 k-points, light settings) to 3.3 min (32 atoms, 180 k-points, light settings) on 16 vCPUs (Intel Xeon), summing to 10 min.", "r²SCAN relaxation, with its SCF unconverged (16 atoms, 160 k-points, spin-polarised): 2.5 min on 16 vCPUs (Intel Xeon).", "r²SCAN single point with band energies (8 atoms, 648 k-points, bands at 260 k-points, spin-polarised): 87 s on 16 vCPUs (Intel Xeon).", "r²SCAN single point with density of states (8 atoms, 128 k-points, 1,024-point k-mesh for the density of states, spin-polarised): 29 s on 16 vCPUs (Intel Xeon).", "r²SCAN+SOC single point with density of states (8 atoms, 128 k-points, 1,024-point k-mesh for the density of states): 38 s on 16 vCPUs (Intel Xeon).", "Together these used 58 vCPU-hours."]}}